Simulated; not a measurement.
{"title": "GeH₄(g) → GeH₃* + H*, at the two atoms of one dimer (bare Ge and bare Si) on Ge(001)-2×1", "sort": "dissociative adsorption", "process": "epitaxy on Ge from the vapour, or its doping, pretreatment or contamination", "equation": "GeH₄(g) → GeH₃* + H*", "surface": "Ge(001)-2×1: rows of dimers, eight to a cell. It is clean. The site is the two atoms of one dimer (Ge and Si), which are bare. In the equation, * marks a group on the surface.", "molecules": ["germane"], "series": [{"series": "dissociative adsorption, as the site's atoms change (reaction: GeH₄(g) → GeH₃* + H*; crystal: Ge; face: (001)-2×1; cover of the other sites: none; site: the two atoms of one dimer)", "what_changes": "the site's atoms", "here": "at the two atoms of one dimer (bare Ge and bare Si)"}, {"series": "dissociative adsorption, as the reaction changes (crystal: Ge; face: (001)-2×1; cover of the other sites: none; at the two atoms of one dimer (bare Ge and bare Si))", "what_changes": "the reaction", "here": "GeH₄(g) → GeH₃* + H*"}], "method": {"slab": "The slab has 7 atomic layers, and was built at the bulk's r²SCAN+rVV10 lattice constants. Its lowest two layers are held, as is the underside's ending of H. The top's reconstruction and cover were chosen, and weren't tested against others. For this record DFT relaxed all but the 64 held atoms of the slab's 144 (Ge₁₁₁SiH₃₂), in a periodic cell of 16.00 by 16.00 Å at 90° (2.56 nm²) that is 25 Å high.", "dft": "Plane-wave PAW DFT in our DFT code, with a cutoff of 510 eV (around which the plane waves fade out), the single k-point (0.25, 0.25), Gaussian smearing of 0.02 eV and a dipole correction. Each gas is one molecule in a box, at the same cutoff. Structures were converged on r²SCAN+rVV10's own forces, to 0.03 eV/Å unless a doubt says otherwise, by our optimiser, in which a learned potential only chooses the next point. Each energy is then a single point with a search for lower electronic states, magnetic ones included. The values in HSE06-D3(BJ), rev-vdW-DF2 and RPBE are such single points on r²SCAN+rVV10's structures, and not those methods' own minima or saddles. RPBE has no dispersion term, so can put a state that dispersion binds, as it does a large adsorbed molecule, far too high.", "search": "Paths were searched with the potential PET-MAD (PET-MAD-S 1.6, learned from r²SCAN without spin), with D3(BJ) added. From 2 choices of reacting atoms it relaxed 196 poses with the bonds half made, tried to climb from 16 of them to saddles, and drove the bonds from 36 other starts, and found 17 paths, repeats included. The choices were of these sorts: GeH₃ goes to the Ge atom and H to the Si atom; GeH₃ goes to the Si atom and H to the Ge atom. Some of those tries were on this slab with its other bare atoms of group IV capped by H, since the potential can let them catch the fragments. A saddle from there was only a first guess on the bare slab. One of the lowest paths was then tried in DFT. Each saddle has a negative curvature in DFT, and was followed down on both sides. A lower path, or another reaction altogether, may exist. Any barrier between the gas and the path's start wasn't searched for in DFT.", "zero_point_terms": "They are harmonic, from the vibrations of 11 atoms at and around the reacting bonds, with all the others held. Each is for r²SCAN+rVV10's own states, and needn't suit a method whose value is between others.", "warnings": "The optimiser's points go through the program's interface for dynamics, which can warn of a trajectory's energy whenever the search jumps to an unrelated structure. A real change of electronic state at a given structure shows against its single point, and is then listed as a doubt."}, "known_errors": ["This sort of step missed our check against measurements. Against 3 measured activation energies of hydrides' and HCl's sticking on Si(001) and Ge(001), with zero-point terms added and the lowest of our mechanisms for each, r²SCAN+rVV10 was off by 0.33 eV on average (98% of their mean size), and too low in each. On the same structures the error was 0.26 eV (77%) in HSE06-D3(BJ), 0.21 eV (62%) in rev-vdW-DF2, 0.19 eV (57%) in RPBE. An apparent activation energy of sticking is only a rough measure of the saddle's energy from the gas.", "In 94 random steps of this kind, a second search with two to four times the tries found a path more than 0.1 eV lower, or one with no barrier, in 6, where barriers averaged 1.0 eV. Six slower ones hadn't ended, and neither search can find a mechanism that wasn't among its routes.", "On our structures, mostly of non-metals, VASP's single points repeated 133 of r²SCAN+rVV10's barriers to 0.008 eV on average (1% of their mean size), and 159 reaction energies to 0.012 eV (1%). A finer k-mesh moved such values by under 0.01 eV on average (under 1%), and by 0.17 eV at most.", "Energies are electronic ones, extrapolated to no smearing, with no zero-point, thermal or entropy terms and no spin–orbit coupling. They hold for this slab and coverage, and the slab's size wasn't varied for this case."], "reacting_bonds": {"site_and_mechanism": "GeH₃ goes to the Ge atom and H to the Si atom", "bonds_to_form": ["Ge145–Ge11", "H146–Si12"], "bonds_to_break": ["Ge145–H146"]}, "outcome": "One saddle was found on the path.", "values": [{"quantity": "barrier", "definition": "The energy of the saddle less that of the adsorbed complex. The path itself starts 0.05 eV above the latter, and no barrier between those two was calculated.", "eV": {"r²SCAN+rVV10": 0.45, "HSE06-D3(BJ)": 0.53, "rev-vdW-DF2": 0.48, "RPBE": 0.34}, "agreement": "The slab's 3 methods with dispersion span 0.08 eV, or 18% of r²SCAN+rVV10's value.", "zero_point_term_to_add_eV": {"r²SCAN+rVV10": -0.04}}, {"quantity": "saddle's energy from the gas", "definition": "The energy of the saddle less that of the reactants apart. It's negative where the saddle lies below the gas's level.", "eV": {"r²SCAN+rVV10": 0.0, "HSE06-D3(BJ)": -0.02, "rev-vdW-DF2": 0.14, "RPBE": 0.51}, "agreement": "The slab's 3 methods with dispersion lie on both sides of zero, and span 0.16 eV.", "zero_point_term_to_add_eV": {"r²SCAN+rVV10": -0.01}}, {"quantity": "reverse barrier", "definition": "The energy of the saddle less that of the path's end.", "eV": {"r²SCAN+rVV10": 1.97, "HSE06-D3(BJ)": 2.0, "rev-vdW-DF2": 1.78, "RPBE": 1.81}, "agreement": "The slab's 3 methods with dispersion span 0.22 eV, or 11% of r²SCAN+rVV10's value.", "zero_point_term_to_add_eV": {"r²SCAN+rVV10": -0.06}}, {"quantity": "largest rise", "definition": "Each method's own largest rise from one state to a later one, between the reactants and the products, among the states that it calculated. In r²SCAN+rVV10 it's from the adsorbed complex to the saddle.", "eV": {"r²SCAN+rVV10": 0.45, "HSE06-D3(BJ)": 0.53, "rev-vdW-DF2": 0.48, "RPBE": 0.51}, "agreement": "The slab's 3 methods with dispersion span 0.08 eV, or 18% of r²SCAN+rVV10's value.", "zero_point_term_to_add_eV": {"r²SCAN+rVV10": -0.04}}, {"quantity": "adsorption energy", "definition": "The energy of the adsorbed complex less that of the reactants apart. It's negative where the gas binds, before it reacts. Only places near the reacting sites were searched.", "eV": {"r²SCAN+rVV10": -0.45, "HSE06-D3(BJ)": -0.55, "rev-vdW-DF2": -0.34, "RPBE": 0.17}, "agreement": "The slab's 3 methods with dispersion agree on the sign, and span 0.21 eV, or 47% of r²SCAN+rVV10's value. RPBE, without dispersion, has the opposite sign to r²SCAN+rVV10.", "zero_point_term_to_add_eV": {"r²SCAN+rVV10": 0.03}}, {"quantity": "reaction energy", "definition": "The energy of the path's end less that of the reactants apart. It's negative where the step releases energy. The product is the minimum in which this path ends, and may not be the lowest.", "eV": {"r²SCAN+rVV10": -1.98, "HSE06-D3(BJ)": -2.02, "rev-vdW-DF2": -1.63, "RPBE": -1.29}, "agreement": "The slab's 3 methods with dispersion agree on the sign, and span 0.39 eV, or 20% of r²SCAN+rVV10's value. RPBE, without dispersion, has the same sign as r²SCAN+rVV10.", "zero_point_term_to_add_eV": {"r²SCAN+rVV10": 0.04}}], "rate_constants": {"about": "log₁₀ of rates in s⁻¹ over one saddle at one site, by harmonic transition-state theory. Each takes its method's energies, and r²SCAN+rVV10's quantum vibrations of the atoms that the zero-point terms cover, with those under 50 cm⁻¹ raised to that. The spread is that of the methods with dispersion. It isn't the whole error, since tunnelling, other paths, anharmonic motion and the other atoms' entropy are left out. None is given where a barrier is too low for the theory, or from a molecule that the method binds by under 3kT. They haven't been checked against measurements, and aren't rates of growth or etching.", "tables": [{"of": "From the gas over the saddle. It's for a free site and an ideal gas at 1 Torr, and holds while adsorbed molecules mostly desorb again. None is given where they would mostly fill the site.", "rates": [{"celsius": 300, "log10_per_second": {"r²SCAN+rVV10": 2.5, "HSE06-D3(BJ)": 2.7, "rev-vdW-DF2": 1.2, "RPBE": -2.0}, "spread_in_decades": 1.5}, {"celsius": 400, "log10_per_second": {"r²SCAN+rVV10": 2.6, "HSE06-D3(BJ)": 2.7, "rev-vdW-DF2": 1.5, "RPBE": -1.2}, "spread_in_decades": 1.2}, {"celsius": 500, "log10_per_second": {"r²SCAN+rVV10": 2.7, "HSE06-D3(BJ)": 2.8, "rev-vdW-DF2": 1.7, "RPBE": -0.7}, "spread_in_decades": 1.1}]}, {"of": "From the adsorbed complex over the saddle. The molecule can desorb instead, so this doesn't rank gases by how readily they react.", "rates": [{"celsius": 300, "log10_per_second": {"r²SCAN+rVV10": 8.7, "HSE06-D3(BJ)": 8.0, "rev-vdW-DF2": 8.4, "RPBE": null}, "spread_in_decades": 0.7}, {"celsius": 400, "log10_per_second": {"r²SCAN+rVV10": 9.2, "HSE06-D3(BJ)": 8.7, "rev-vdW-DF2": 9.0, "RPBE": null}, "spread_in_decades": 0.5}, {"celsius": 500, "log10_per_second": {"r²SCAN+rVV10": 9.6, "HSE06-D3(BJ)": 9.2, "rev-vdW-DF2": 9.4, "RPBE": null}, "spread_in_decades": 0.4}]}, {"of": "Backwards from the path's end over the saddle.", "rates": [{"celsius": 300, "log10_per_second": {"r²SCAN+rVV10": -4.2, "HSE06-D3(BJ)": -4.5, "rev-vdW-DF2": -2.5, "RPBE": -2.7}, "spread_in_decades": 2.0}, {"celsius": 400, "log10_per_second": {"r²SCAN+rVV10": -1.7, "HSE06-D3(BJ)": -1.9, "rev-vdW-DF2": -0.2, "RPBE": -0.4}, "spread_in_decades": 1.7}, {"celsius": 500, "log10_per_second": {"r²SCAN+rVV10": 0.2, "HSE06-D3(BJ)": 0.0, "rev-vdW-DF2": 1.5, "RPBE": 1.3}, "spread_in_decades": 1.5}]}]}, "states": {"about": "All of these are r²SCAN+rVV10's, unless a key names another method. An atom's number is its place in the cell, and a bonded neighbour is any atom within about 1.3 times the sum of the covalent radii, which at a saddle can be a mere contact. Energies count from the surface before the step, with any arriving gas far away. An imaginary wavenumber is from DFT's curvature along a direction that the optimiser's model gave, so its size is a lower limit. Stiff vibrations are the harmonic ones above 1300 cm⁻¹, of the atoms around the reacting bonds alone. Bader's charges are left out where their basins were doubtful, and on a slab with covalent bonds between like atoms, where their signs can mislead. Löwdin's are on another scale, and are too positive by the electrons that their orbitals miss, as their mean shows. A slab's gap and edges are those of the whole thin slab at its k-points, surface states and underside included, so they aren't the material's own. Those points omit Γ, so they can overstate even the slab's gap, and serve only to compare states. Where a molecule has no bound empty level, its LUMO is a state of its box. The dipole is the whole cell's, and is positive where its positive end is on top.", "in_order": [{"state": "the surface before the step", "is": "a minimum", "bonded_neighbours_Å": {"Ge11": "Si12 2.46, Ge23 2.53, Ge27 2.53", "Si12": "Ge28 2.38, Ge24 2.38, Ge11 2.46"}, "loewdin_charges_e": {"Ge11": -0.12, "Si12": 0.27, "mean of all atoms": 0.03}, "gap_eV": {"r²SCAN+rVV10": 0.7, "HSE06-D3(BJ)": 1.05}, "band_edges_from_the_vacuum_eV": {"r²SCAN+rVV10": {"highest_filled": -5.14, "lowest_empty": -4.44}, "HSE06-D3(BJ)": {"highest_filled": -5.23, "lowest_empty": -4.18}}, "dipole_e_Å": -0.11}, {"state": "the arriving gas", "is": "a molecule of GeH₄", "lengths_Å": {"Ge145–H146": 1.52}, "stiff_vibrations_per_cm": [2165, 2175, 2176, 2176], "bonded_neighbours_Å": {"Ge145": "H146 1.52, H149 1.52, H148 1.52, H147 1.52", "H146": "Ge145 1.52"}, "loewdin_charges_e": {"Ge145": 0.39, "H146": -0.04, "mean of all atoms": 0.04}, "homo_lumo_gap_eV": {"r²SCAN+rVV10": 8.5, "HSE06-D3(BJ)": 8.66}}, {"state": "the adsorbed complex", "is": "a minimum off the path, the lowest that was found with the gas whole, which may lie at another site", "energy_eV": -0.45, "lengths_Å": {"Ge145–H146": 1.51, "H148–Si12": 1.79, "Ge145–Si12": 3.09}, "stiff_vibrations_per_cm": [1654, 2154, 2193, 2208], "bonded_neighbours_Å": {"Si12": "H148 1.79, Ge24 2.41, Ge28 2.41, Ge11 2.51", "Ge145": "H149 1.51, H146 1.51, H147 1.52, H148 1.62", "H146": "Ge145 1.51", "H148": "Ge145 1.62, Si12 1.79"}, "loewdin_charges_e": {"Si12": 0.25, "Ge145": 0.51, "H146": -0.02, "H148": -0.06, "mean of all atoms": 0.03}, "gap_eV": {"r²SCAN+rVV10": 0.72, "HSE06-D3(BJ)": 1.07}, "dipole_e_Å": 0.18, "other_bonds_since_the_reactants": "Si12–H148 formed"}, {"state": "the path's start", "is": "a minimum", "energy_eV": -0.41, "lengths_Å": {"Ge145–Ge11": 3.79, "H146–Si12": 1.8, "Ge145–H146": 1.6}}, {"state": "the saddle", "is": "a saddle", "energy_eV": 0.0, "lengths_Å": {"Ge145–Ge11": 2.92, "H146–Si12": 1.59, "Ge145–H146": 1.86}, "angles_deg": {"H146–Ge145–Ge11": 74, "Ge145–H146–Si12": 124}, "imaginary_wavenumber_per_cm": 225, "stiff_vibrations_per_cm": [1683, 2082, 2128, 2173], "bonded_neighbours_Å": {"Ge11": "Si12 2.48, Ge27 2.50, Ge23 2.50, Ge145 2.92", "Si12": "H146 1.59, Ge28 2.41, Ge24 2.41, Ge11 2.48", "Ge145": "H149 1.52, H148 1.52, H147 1.54, H146 1.86, Ge11 2.92", "H146": "Si12 1.59, Ge145 1.86"}, "loewdin_charges_e": {"Ge11": -0.17, "Si12": 0.23, "Ge145": 0.48, "H146": -0.06, "mean of all atoms": 0.03}, "gap_eV": {"r²SCAN+rVV10": 0.77, "HSE06-D3(BJ)": 1.12}, "dipole_e_Å": 0.17}, {"state": "the path's end", "is": "a minimum", "energy_eV": -1.98, "lengths_Å": {"Ge145–Ge11": 2.43, "H146–Si12": 1.49, "Ge145–H146": 3.98}, "stiff_vibrations_per_cm": [2116, 2134, 2143, 2149], "bonded_neighbours_Å": {"Ge11": "Ge145 2.43, Ge23 2.46, Ge27 2.46, Si12 2.45", "Si12": "H146 1.49, Ge24 2.41, Ge28 2.41, Ge11 2.45", "Ge145": "H147 1.52, H149 1.53, H148 1.53, Ge11 2.43", "H146": "Si12 1.49"}, "loewdin_charges_e": {"Ge11": 0.0, "Si12": 0.21, "Ge145": 0.29, "H146": -0.05, "mean of all atoms": 0.03}, "gap_eV": {"r²SCAN+rVV10": 0.74, "HSE06-D3(BJ)": 1.1}, "dipole_e_Å": -0.05}]}, "structures": {"about": "Positions in Å of the reacting groups and the atoms that hold them, with the vacuum along +z. The slab is periodic in its plane, so two bonded atoms may be printed a cell apart. The minima and saddles are r²SCAN+rVV10's.", "the path's start": "Ge11 8.69 8.00 15.73; Si12 11.08 8.00 14.96; Ge23 8.11 6.14 14.12; Ge24 11.89 5.91 14.10; Ge27 8.11 9.86 14.12; Ge28 11.89 10.10 14.10; Ge145 11.68 7.99 18.06; H146 12.02 8.00 16.49; H147 13.06 7.96 18.69; H148 10.91 9.26 18.33; H149 10.88 6.72 18.30", "the saddle": "Ge11 8.75 7.99 15.57; Si12 11.16 8.00 15.04; Ge23 8.10 6.08 14.10; Ge24 11.90 5.90 14.10; Ge27 8.10 9.91 14.10; Ge28 11.89 10.09 14.10; Ge145 10.38 8.14 17.98; H146 11.58 8.00 16.57; H147 11.73 8.24 18.71; H148 9.64 9.45 18.21; H149 9.69 6.87 18.43", "the path's end": "Ge11 8.85 8.00 15.33; Si12 11.31 8.00 15.25; Ge23 8.11 6.03 14.05; Ge24 11.88 5.95 14.12; Ge27 8.11 9.97 14.05; Ge28 11.88 10.06 14.12; Ge145 7.88 7.99 17.56; H146 11.77 8.00 16.68; H147 8.97 8.12 18.62; H148 6.91 9.15 17.70; H149 7.13 6.68 17.78"}, "run_times": ["relaxations with the learned potential PET-MAD and D3(BJ) (144 atoms): 72 s on 8 vCPUs (AMD EPYC).", "r²SCAN+rVV10 relaxation in our DFT code, with the learned potential PET-MAD choosing the steps, 5 runs (144 to 149 atoms): 110 to 552 s each on 16 vCPUs (AMD EPYC, Intel Xeon).", "r²SCAN+rVV10 single point in our DFT code, with a search for lower electronic states, 8 runs (144 to 149 atoms): 202 to 752 s each on 16 vCPUs (AMD EPYC, Intel Xeon).", "search for the step's paths with the learned potential PET-MAD and D3(BJ), 2 runs (149 to 163 atoms): 2,322 to 6,467 s each on 16 vCPUs (AMD EPYC).", "r²SCAN+rVV10 relaxation of a molecule in our DFT code, with the learned potential PET-MAD choosing the steps (5 atoms): 18 s on 8 vCPUs (AMD EPYC).", "r²SCAN+rVV10 single point of a molecule in our DFT code, with a search for lower electronic states (5 atoms): 19 s on 8 vCPUs (AMD EPYC).", "r²SCAN+rVV10 search for saddles and their ends in our DFT code, with the learned potential PET-MAD choosing the steps (149 atoms): 1,590 s on 16 vCPUs (Intel Xeon).", "rev-vdW-DF2 single point of a molecule in our DFT code, with a search for lower electronic states (5 atoms): 11 s on 8 vCPUs (AMD EPYC).", "RPBE single point of a molecule in our DFT code, with a search for lower electronic states (5 atoms): 6 s on 8 vCPUs (AMD EPYC).", "HSE06-D3(BJ) single point of a molecule in our DFT code, with a search for lower electronic states (5 atoms): 16 s on 8 vCPUs (AMD EPYC).", "rev-vdW-DF2 single point in our DFT code, with a search for lower electronic states (144 atoms): 225 s on 16 vCPUs (AMD EPYC).", "RPBE single point in our DFT code, with a search for lower electronic states (144 atoms): 155 s on 16 vCPUs (AMD EPYC).", "HSE06-D3(BJ) single point in our DFT code, with a search for lower electronic states (144 atoms): 33 s on one H200.", "rev-vdW-DF2 single points on 3 structures in our DFT code, with a search for lower electronic states (149 atoms): 427 s on 16 vCPUs (AMD EPYC).", "RPBE single points on 3 structures in our DFT code, with a search for lower electronic states (149 atoms): 416 s on 16 vCPUs (AMD EPYC).", "HSE06-D3(BJ) single points on 3 structures in our DFT code, with a search for lower electronic states (149 atoms): 107 s on one H200.", "r²SCAN+rVV10 force constants by finite differences in our DFT code, 4 runs (144 to 149 atoms): 1,220 to 1,841 s each on 16 vCPUs (AMD EPYC).", "r²SCAN+rVV10 force constants by finite differences in our DFT code (5 atoms): 53 s on 8 vCPUs (AMD EPYC)."]}